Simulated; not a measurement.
{"formula": "FeAlO3", "space_group": "Pna2_1", "property": "refractive index and optical absorption", "method": {"name": "r²SCAN+U by independent particles, moved to HSE06's gap, without excitons, local fields, phonons or spin–orbit coupling", "program": "dft", "known_error": "We have no test on magnets, and in our tests on 54 other crystals with direct gaps over 1.2 eV, it missed the refractive index measured below the gap by 3% on average."}, "notes": ["In a magnet one shift for all transitions is crude, and those within an ion's own shell, which colour many such crystals, are missing.", "The onsets share the error of HSE06's gap. In our tests on 44 magnetic insulators of 3d metals, HSE06 missed the measured gap, mostly an edge of absorption, by 0.7 eV on average, and was usually too wide.", "The remaining notes are on the crystal's structure and ground state.", "In our tests on oxides, the gap in r²SCAN with a U missed measured ones by 0.5 eV on average, and was about as often too wide as too narrow.", "r²SCAN+U can choose the wrong magnetic order, or give one to a crystal that really has none."], "structure": {"cell": {"a": 4.976, "b": 8.562, "c": 9.287}, "sites": [["Fe", "4a", 0.1662, 0.0317, 0], ["Fe", "4a", 0.1843, 0.3498, 0.2189], ["Al", "4a", 0.1674, 0.345, 0.7964], ["Al", "4a", 0.181, 0.663, 0.9941], ["O", "4a", -0.0007, 0.1751, 0.8555], ["O", "4a", 0.0008, 0.5103, 0.8701], ["O", "4a", 0.0134, 0.8208, 0.8823], ["O", "4a", 0.1466, 0.3334, 0.6041], ["O", "4a", 0.1639, 0.6687, 0.6272], ["O", "4a", 0.1648, 0.0062, 0.5995]], "relaxed_in": "r²SCAN+U (U = 2.5 eV on Fe)", "starting_structure": "a calculated one from the Materials Project"}, "values": {"refractive_index_at_long_wavelengths": 2.0, "electronic_permittivity": 4.0, "refractive_index_at_589_nm": 2.07, "refractive_index_at_589_nm_by_polarisation": {"along a": 2.09, "along b": 2.06, "along c": 2.05}, "birefringence_at_long_wavelengths": 0.038, "birefringence_at_589_nm": 0.043, "abbe_number": 19, "onset_of_direct_absorption_at_1_per_μm_eV": 3.95, "onset_above_band_gap_eV": 0.31, "onset_of_direct_absorption_at_10_per_μm_eV": 4.1, "direct_absorption_at_589_nm_per_μm": 0, "efficiency_of_an_ideal_solar_cell_0.5_μm_thick_by_direct_absorption_percent": 0.1}, "ground_state": {"method": "r²SCAN+U", "program": "dft", "energy_above_hull_meV_per_atom": 21, "magnetic_order": "ferrimagnetic"}, "notes_on_the_results": {"notes": ["Every transition is moved up by 1.09 eV, which makes the least direct gap 3.83 eV, as in HSE06. The band gap in HSE06 is 3.64 eV, and without a phonon or the flip of a spin nothing is absorbed between the two.", "The transition across r²SCAN+U's least direct gap, at Γ, is weak: its Kane energy 2|p|²/m is 0.05 eV, as a mean over polarisations (0.00 along a, 0.14 along b and 0.00 along c). That is summed over the 2 transitions within about 0.03 eV of the lowest. The first transition at that point whose mean Kane energy is 1 eV or more lies 1.31 eV higher.", "Some polarisation reaches 1 per μm at 3.90 eV, and at 3.99 eV all of them do, a spread of 0.09 eV. By axis, it is first reached at 3.98 eV along a, 3.90 eV along b and 3.99 eV along c.", "Up to 11 eV, the mean ε₂, smoothed, has peaks of 3.2 at 4.3 eV, 4.0 at 5.2 eV and 3.3 at 7.1 eV.", "The remaining notes are on the crystal's structure and ground state.", "Its opposed Fe moments are equal, as in an antiferromagnet, and it counts as ferrimagnetic only because no symmetry relates their sites."]}, "run_times": {"this_property": ["HSE06 single point with band energies (40 atoms, 45 k-points, bands at 1 k-point, spin-polarised): 1.7 min on 32 vCPUs (AMD EPYC).", "r²SCAN+U single point with independent-particle optics, 2 runs (40 atoms, 108 k-points, spin-polarised): 2.5 min (1 k-point for the optics, 97 empty bands) and 29 min (137 empty bands) on 16 vCPUs (AMD EPYC).", "Together these used 9.2 vCPU-hours."]}}